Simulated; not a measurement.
{"material": "amorphous Al₀.₉Mg₀.₁O₁.₄₅ on monolayer MoSe₂", "family": "amorphous insulators on monolayer channels", "design": {"channel": "MoSe2", "host": "Al", "guest": "Mg", "share": 0.1, "nitrogen": 0}, "what": "one periodic stack of amorphous Al₀.₉Mg₀.₁O₁.₄₅ and monolayer MoSe₂, with two interfaces", "formula": "Al54Mg6Mo12H8O91Se24", "method": "A stack is periodic, with one perfect trigonal prismatic sheet of 12 formula units between the two faces of a film of the insulator. The film was melted and quenched alone by the learned potential PET-MAD, with every mass set to 25 u, and four hydrogens on each face, which extra anions balance (two H₂O in an oxide). Restraints kept it within 21 Å, the anions apart, and each hydrogen on an anion near its face. That potential, with D3's dispersion, laid the sheet on the film and set the stack's height. Then r²SCAN+rVV10 relaxed its atoms for up to about eight steps at Γ, and r²SCAN at one other k-point lined up the sheet and the film's middle by the potentials at their atoms. The insulator's edges are medians over 6 cells of the glass alone, which PET-MAD quenched and r²SCAN relaxed. They are from PBE0 with 1/ε∞ of exact exchange, in one snapshot of PET-MAD's zero-point and 300 K vibrations. The sheet is cut from the 2H crystal, as r²SCAN+rVV10 relaxes that. Its edges are the free sheet's in HSE06, each moved as spin–orbit coupling moves r²SCAN's. The code is our DFT code, but for the crystal, the spin–orbit shifts and the glass's ε∞, which are VASP's.", "check_against_measurements": {"summary": "This method failed its check, against 20 barriers for holes by photoemission on MoS₂ and WS₂ of one or more layers. A change of insulator was 1.31 eV off (root mean square), where 0.5 was allowed and predicting no change gives 1.28. The values were 1.0 eV off, and the worst, one each of TiO₂ and ZnO, 2.5 eV. Three changes of channel on silica were 0.95 eV off, against 0.57. Six conduction edges by internal photoemission were from 0.4 eV too low to 1.4 eV too high. These figures are from before hydrogen was tethered to the anions in the melt. The channel's gap, which the barrier for electrons subtracts, is unchecked, as are the density, the permittivity and the bonds.", "properties": {}}, "caveats": ["The barriers rest on the dipoles of the film's faces, which the potential and the assumed amount of hydrogen set, and the standard errors leave that out. The potential feels no long-range field, and nothing keeps a film unpolarised. So a stack's barriers are for the film's middle, between faces whose own can differ by 2 eV. An insulator that is grown on a sheet may meet it quite differently, and its screening of the sheet's gap isn't included.", "A stack has a gap if r²SCAN gives it over 0.3 eV at its one k-point. The others are averaged in, and the mean is unsound if they are the majority.", "By our own rule, a cell is partly crystallised if its cations' strongest Bragg peak is over half a perfect crystal's. Glassy ones have 0.15 to 0.4 of it, and some lie between.", "The hybrid's gaps of these glasses can miss those of real films by about 2 eV either way. Silica's is 9.9 eV against a measured 8.9 (Afanas'ev and Stesmans, 2000).", "The quick quench leaves defects in some films, such as molecules of water, or silicon with under four anions."], "this_stack": {"electron_barrier_ev": 2.291, "hole_barrier_ev": 2.996, "r2scan_gap_at_one_k_point_ev": 2.003}, "mean_of_all_stacks": {"electron_barrier_ev": 1.892, "hole_barrier_ev": 3.392, "percent_with_a_gap": 100.0}, "partly_crystallised": false, "strongest_bragg_peak_of_the_cations": 0.15, "closest_pair_across_without_hydrogen": {"atoms": "Se–O", "angstrom": 3.08}, "hydrogens_on_no_anion": 0, "oxygens_with_two_or_more_hydrogens": 0, "quench_ps": 14.4, "structure_from_learned_potential": {"lattice_angstrom": [[11.46, 0.0, 0.0], [-5.73, 9.924, 0.0], [0.0, 0.0, 26.435]], "sites_fractional": [["Mo", 0.1613, 0.6567, 0.0598], ["Se", 0.8283, 0.3236, 0.9982], ["Se", 0.8279, 0.3234, 0.1227], ["Mo", 0.3281, 0.9897, 0.0599], ["Se", 0.9942, 0.6573, 0.9975], ["Se", 0.9948, 0.6573, 0.1223], ["Mo", 0.1613, 0.157, 0.06], ["Se", 0.8263, 0.8228, 0.9986], ["Se", 0.8274, 0.823, 0.1229], ["Mo", 0.327, 0.4887, 0.0592], ["Se", 0.9939, 0.1561, 0.9975], ["Se", 0.9951, 0.157, 0.1229], ["Mo", 0.4939, 0.8225, 0.0596], ["Se", 0.1604, 0.4898, 0.997], ["Se", 0.1625, 0.4908, 0.1225], ["Mo", 0.4948, 0.323, 0.0598], ["Se", 0.1614, 0.9901, 0.9978], ["Se", 0.1618, 0.9906, 0.1227], ["Mo", 0.661, 0.655, 0.0598], ["Se", 0.3279, 0.3223, 0.997], ["Se", 0.3281, 0.3235, 0.1222], ["Mo", 0.8277, 0.9901, 0.0605], ["Se", 0.4946, 0.656, 0.9968], ["Se", 0.4939, 0.6544, 0.1208], ["Mo", 0.6608, 0.1565, 0.0602], ["Se", 0.3278, 0.8232, 0.9969], ["Se", 0.3279, 0.8233, 0.1224], ["Mo", 0.8279, 0.4903, 0.0602], ["Se", 0.495, 0.1563, 0.9974], ["Se", 0.4936, 0.1563, 0.1226], ["Mo", 0.9944, 0.8235, 0.0603], ["Se", 0.662, 0.4893, 0.997], ["Se", 0.6607, 0.4891, 0.1228], ["Mo", 0.9953, 0.3238, 0.0602], ["Se", 0.6615, 0.9902, 0.9974], ["Se", 0.6596, 0.9888, 0.1227], ["O", 0.4558, 0.7334, 0.2234], ["O", 0.18, 0.8748, 0.6793], ["O", 0.4003, 0.4034, 0.5956], ["Al", 0.4035, 0.7661, 0.792], ["O", 0.2635, 0.2334, 0.3063], ["O", 0.7497, 0.8248, 0.3423], ["Al", 0.0712, 0.6817, 0.5721], ["O", 0.0472, 0.571, 0.5246], ["O", 0.368, 0.3014, 0.8021], ["Al", 0.4539, 0.19, 0.4618], ["O", 0.611, 0.9894, 0.3662], ["Al", 0.6836, 0.6348, 0.6859], ["O", 0.112, 0.7711, 0.7804], ["O", 0.0654, 0.0433, 0.7101], ["Al", 0.8308, 0.4768, 0.3546], ["O", 0.818, 0.0261, 0.841], ["Al", 0.1365, 0.4927, 0.5068], ["Al", 0.7778, 0.1591, 0.8289], ["O", 0.8363, 0.5044, 0.7744], ["O", 0.5031, 0.5539, 0.299], ["Mg", 0.5337, 0.0775, 0.7398], ["O", 0.367, 0.8548, 0.4114], ["Al", 0.5195, 0.6326, 0.7478], ["Al", 0.4195, 0.6417, 0.2779], ["Al", 0.5422, 0.206, 0.3562], ["Al", 0.2679, 0.5884, 0.6106], ["O", 0.5305, 0.1344, 0.4186], ["O", 0.091, 0.9843, 0.3441], ["O", 0.2761, 0.0773, 0.6219], ["O", 0.6317, 0.0411, 0.7957], ["Al", 0.3971, 0.2465, 0.7475], ["O", 0.8855, 0.4965, 0.4186], ["Al", 0.9395, 0.436, 0.7765], ["O", 0.9779, 0.2294, 0.684], ["O", 0.7014, 0.1651, 0.5839], ["O", 0.921, 0.6552, 0.6015], ["O", 0.0984, 0.7436, 0.4267], ["O", 0.8542, 0.2561, 0.772], ["O", 0.9233, 0.4302, 0.6365], ["O", 0.072, 0.5146, 0.8209], ["Al", 0.9077, 0.9119, 0.7311], ["O", 0.6141, 0.7543, 0.6972], ["O", 0.0678, 0.4786, 0.7304], ["Al", 0.2128, 0.0494, 0.6833], ["Al", 0.5358, 0.982, 0.4268], ["O", 0.2366, 0.5384, 0.2703], ["O", 0.1715, 0.8619, 0.5666], ["O", 0.3921, 0.8782, 0.7487], ["Al", 0.437, 0.5478, 0.5549], ["Mg", 0.0759, 0.1619, 0.3352], ["O", 0.6502, 0.9137, 0.5959], ["Al", 0.9703, 0.2063, 0.4333], ["O", 0.3481, 0.604, 0.7603], ["O", 0.8778, 0.1356, 0.3172], ["Mg", 0.1647, 0.9366, 0.4106], ["O", 0.1953, 0.5723, 0.3664], ["O", 0.28, 0.2554, 0.6918], ["Al", 0.1428, 0.0001, 0.5751], ["Al", 0.9159, 0.6665, 0.4301], ["O", 0.4685, 0.7414, 0.3321], ["Al", 0.8604, 0.2716, 0.3408], ["O", 0.442, 0.9534, 0.6298], ["O", 0.5434, 0.514, 0.5109], ["O", 0.2013, 0.7675, 0.3151], ["Al", 0.2557, 0.0717, 0.303], ["Mg", 0.3855, 0.2347, 0.5767], ["O", 0.8139, 0.9961, 0.7388], ["O", 0.0701, 0.6405, 0.2436], ["O", 0.2894, 0.3679, 0.4658], ["Al", 0.2185, 0.2788, 0.8239], ["Al", 0.0351, 0.4049, 0.6707], ["Al", 0.7591, 0.9886, 0.3535], ["Al", 0.4591, 0.4589, 0.4412], ["Al", 0.6591, 0.6857, 0.4853], ["O", 0.7183, 0.2984, 0.3382], ["O", 0.5361, 0.713, 0.5228], ["O", 0.8649, 0.7784, 0.6898], ["Al", 0.2212, 0.6951, 0.4157], ["O", 0.3183, 0.0672, 0.7371], ["Al", 0.8085, 0.4835, 0.6224], ["Al", 0.2415, 0.8777, 0.7411], ["Mg", 0.9104, 0.6964, 0.7979], ["O", 0.9477, 0.8822, 0.8962], ["O", 0.7847, 0.6228, 0.4788], ["Al", 0.9007, 0.9495, 0.4535], ["Al", 0.822, 0.1469, 0.7177], ["O", 0.7926, 0.2757, 0.8712], ["O", 0.851, 0.6414, 0.361], ["Al", 0.8703, 0.365, 0.4559], ["Al", 0.1112, 0.2155, 0.7129], ["O", 0.1454, 0.3091, 0.7675], ["O", 0.7013, 0.6941, 0.617], ["O", 0.9937, 0.6824, 0.866], ["Al", 0.2732, 0.8793, 0.6235], ["O", 0.3028, 0.7465, 0.8431], ["O", 0.3757, 0.4615, 0.3805], ["O", 0.5635, 0.2818, 0.7413], ["O", 0.2057, 0.4476, 0.6528], ["O", 0.6042, 0.9791, 0.4842], ["Al", 0.6997, 0.9312, 0.7917], ["Mg", 0.4053, 0.8823, 0.3367], ["Al", 0.1278, 0.5859, 0.3075], ["O", 0.2072, 0.9715, 0.2499], ["Al", 0.6522, 0.2493, 0.5474], ["Al", 0.6872, 0.4533, 0.7413], ["O", 0.2805, 0.1129, 0.4441], ["O", 0.3964, 0.0642, 0.329], ["Al", 0.9114, 0.82, 0.3472], ["O", 0.4834, 0.1871, 0.5272], ["Al", 0.5723, 0.6786, 0.3563], ["O", 0.6858, 0.4119, 0.5716], ["O", 0.0983, 0.2916, 0.3871], ["O", 0.7363, 0.3373, 0.4924], ["Al", 0.4094, 0.3857, 0.3273], ["O", 0.7727, 0.8636, 0.4971], ["O", 0.9562, 0.4504, 0.3207], ["O", 0.438, 0.6415, 0.6151], ["O", 0.5244, 0.3442, 0.3464], ["O", 0.949, 0.7867, 0.2807], ["Al", 0.9522, 0.9854, 0.8465], ["Al", 0.2268, 0.4561, 0.4043], ["O", 0.6663, 0.5973, 0.7569], ["O", 0.5848, 0.6392, 0.4219], ["O", 0.2359, 0.573, 0.4537], ["Al", 0.3526, 0.4196, 0.6565], ["O", 0.6711, 0.0977, 0.6875], ["Al", 0.1341, 0.6892, 0.8346], ["O", 0.1007, 0.133, 0.8498], ["O", 0.5423, 0.3646, 0.4489], ["O", 0.2581, 0.5132, 0.5512], ["Al", 0.8813, 0.7796, 0.6218], ["Al", 0.1863, 0.4806, 0.7821], ["Al", 0.639, 0.8895, 0.5275], ["O", 0.8617, 0.0327, 0.4073], ["O", 0.7254, 0.5016, 0.676], ["O", 0.9824, 0.9348, 0.5967], ["O", 0.5644, 0.7706, 0.7955], ["O", 0.2486, 0.4402, 0.8447], ["Al", 0.6141, 0.0378, 0.6254], ["Al", 0.1168, 0.8067, 0.2671], ["Al", 0.6692, 0.4551, 0.5023], ["O", 0.4833, 0.504, 0.6984], ["O", 0.0021, 0.3393, 0.4808], ["Al", 0.2064, 0.1941, 0.4791], ["O", 0.9076, 0.8685, 0.7945], ["O", 0.0319, 0.1119, 0.4705], ["O", 0.9444, 0.8438, 0.4199], ["O", 0.8509, 0.25, 0.4074], ["O", 0.2153, 0.1459, 0.5395], ["Al", 0.5998, 0.7665, 0.6317], ["O", 0.2008, 0.6927, 0.6151], ["H", 0.216, 0.5293, 0.2345], ["H", 0.8742, 0.7039, 0.2685], ["H", 0.5456, 0.7884, 0.2104], ["H", 0.0125, 0.5907, 0.2158], ["H", 0.0105, 0.9349, 0.9223], ["H", 0.8203, 0.2873, 0.9059], ["H", 0.2209, 0.4657, 0.8749], ["H", 0.9935, 0.7566, 0.8844]]}, "structure_after_r2scan": {"lattice_angstrom": [[11.46, 0.0, 0.0], [-5.73, 9.924, 0.0], [0.0, 0.0, 26.435]], "sites_fractional": [["Mo", 0.1181, 0.5438, 0.059], ["Se", 0.7851, 0.2103, 0.9966], ["Se", 0.7832, 0.2094, 0.1221], ["Mo", 0.2847, 0.8761, 0.059], ["Se", 0.9507, 0.5427, 0.996], ["Se", 0.9508, 0.5433, 0.1216], ["Mo", 0.1181, 0.0436, 0.0595], ["Se", 0.784, 0.7092, 0.9956], ["Se", 0.784, 0.7099, 0.1217], ["Mo", 0.2847, 0.3762, 0.059], ["Se", 0.9516, 0.0459, 0.9972], ["Se", 0.9508, 0.043, 0.1222], ["Mo", 0.4508, 0.7092, 0.0585], ["Se", 0.1177, 0.3767, 0.9962], ["Se", 0.1189, 0.3777, 0.1222], ["Mo", 0.4506, 0.2093, 0.0591], ["Se", 0.1182, 0.8766, 0.9964], ["Se", 0.1175, 0.8756, 0.1219], ["Mo", 0.6175, 0.5429, 0.0588], ["Se", 0.2842, 0.2094, 0.9961], ["Se", 0.2847, 0.21, 0.1223], ["Mo", 0.7852, 0.8765, 0.0585], ["Se", 0.4508, 0.5423, 0.9957], ["Se", 0.451, 0.5432, 0.1216], ["Mo", 0.6174, 0.0434, 0.0586], ["Se", 0.2841, 0.7096, 0.9957], ["Se", 0.2852, 0.7097, 0.1217], ["Mo", 0.7839, 0.3764, 0.0592], ["Se", 0.4506, 0.0431, 0.9958], ["Se", 0.451, 0.0426, 0.1219], ["Mo", 0.9504, 0.7096, 0.0588], ["Se", 0.6174, 0.3759, 0.9961], ["Se", 0.617, 0.3764, 0.1219], ["Mo", 0.9514, 0.211, 0.0597], ["Se", 0.618, 0.8764, 0.9955], ["Se", 0.6188, 0.8772, 0.1203], ["O", 0.4717, 0.7376, 0.2188], ["O", 0.1889, 0.8993, 0.6802], ["O", 0.4087, 0.4284, 0.5958], ["Al", 0.4121, 0.7898, 0.7931], ["O", 0.2767, 0.2616, 0.3062], ["O", 0.7628, 0.854, 0.3417], ["Al", 0.0811, 0.7075, 0.5729], ["O", 0.0585, 0.5986, 0.5248], ["O", 0.3744, 0.3213, 0.8038], ["Al", 0.4652, 0.2171, 0.4616], ["O", 0.6231, 0.0175, 0.3658], ["Al", 0.6909, 0.659, 0.6864], ["O", 0.1209, 0.7942, 0.7815], ["O", 0.0742, 0.0677, 0.7111], ["Al", 0.8411, 0.5045, 0.3538], ["O", 0.8263, 0.0522, 0.8418], ["Al", 0.1467, 0.5192, 0.5067], ["Al", 0.7859, 0.1849, 0.8293], ["O", 0.846, 0.5298, 0.7752], ["O", 0.5167, 0.5797, 0.3012], ["Mg", 0.5422, 0.1003, 0.74], ["O", 0.3799, 0.8805, 0.4109], ["Al", 0.5281, 0.6573, 0.7485], ["Al", 0.4329, 0.6643, 0.2771], ["Al", 0.5548, 0.2326, 0.3559], ["Al", 0.2782, 0.615, 0.6108], ["O", 0.5415, 0.1612, 0.4184], ["O", 0.1031, 0.0118, 0.3434], ["O", 0.284, 0.1018, 0.6229], ["O", 0.6404, 0.0663, 0.7961], ["Al", 0.4055, 0.2701, 0.7488], ["O", 0.8962, 0.5238, 0.4179], ["Al", 0.9492, 0.4613, 0.7776], ["O", 0.9882, 0.2548, 0.6848], ["O", 0.711, 0.192, 0.5845], ["O", 0.9307, 0.6809, 0.6022], ["O", 0.1097, 0.7715, 0.426], ["O", 0.8636, 0.2815, 0.7725], ["O", 0.9336, 0.4565, 0.6374], ["O", 0.0814, 0.5391, 0.8222], ["Al", 0.9162, 0.9365, 0.732], ["O", 0.6221, 0.7796, 0.6977], ["O", 0.0779, 0.502, 0.7318], ["Al", 0.2214, 0.0735, 0.6845], ["Al", 0.5481, 0.0095, 0.4264], ["O", 0.2489, 0.5692, 0.2692], ["O", 0.1804, 0.8875, 0.5673], ["O", 0.4002, 0.9002, 0.7491], ["Al", 0.4468, 0.5738, 0.5548], ["Mg", 0.0882, 0.1901, 0.3343], ["O", 0.659, 0.9394, 0.5961], ["Al", 0.981, 0.2336, 0.4328], ["O", 0.3563, 0.6259, 0.7626], ["O", 0.8902, 0.1641, 0.3169], ["Mg", 0.1763, 0.9649, 0.4095], ["O", 0.2088, 0.6024, 0.3651], ["O", 0.2894, 0.2803, 0.6931], ["Al", 0.151, 0.0252, 0.5759], ["Al", 0.9268, 0.6938, 0.4296], ["O", 0.4835, 0.7707, 0.3294], ["Al", 0.8732, 0.3004, 0.3401], ["O", 0.4518, 0.9819, 0.6307], ["O", 0.556, 0.5426, 0.5114], ["O", 0.2128, 0.7969, 0.3142], ["Al", 0.2686, 0.1002, 0.3024], ["Mg", 0.3951, 0.2597, 0.577], ["O", 0.8228, 0.0213, 0.7395], ["O", 0.0816, 0.6703, 0.2422], ["O", 0.302, 0.394, 0.4684], ["Al", 0.225, 0.2986, 0.826], ["Al", 0.0454, 0.4308, 0.6717], ["Al", 0.7716, 0.0175, 0.3528], ["Al", 0.4683, 0.4846, 0.4418], ["Al", 0.6693, 0.7126, 0.4849], ["O", 0.7303, 0.3258, 0.3374], ["O", 0.5458, 0.7398, 0.5224], ["O", 0.8729, 0.8033, 0.6905], ["Al", 0.2323, 0.7227, 0.4153], ["O", 0.3264, 0.0906, 0.7384], ["Al", 0.8187, 0.5095, 0.623], ["Al", 0.2502, 0.9011, 0.7421], ["Mg", 0.9211, 0.7219, 0.7995], ["O", 0.9412, 0.8984, 0.8978], ["O", 0.7958, 0.6502, 0.4781], ["Al", 0.9116, 0.9769, 0.4531], ["Al", 0.8321, 0.1725, 0.7183], ["O", 0.806, 0.3069, 0.87], ["O", 0.8625, 0.6693, 0.3604], ["Al", 0.881, 0.3923, 0.4553], ["Al", 0.1202, 0.2396, 0.714], ["O", 0.1522, 0.3297, 0.7695], ["O", 0.7101, 0.7193, 0.6176], ["O", 0.0045, 0.7065, 0.8681], ["Al", 0.2829, 0.9063, 0.6242], ["O", 0.3133, 0.7738, 0.8444], ["O", 0.3823, 0.4827, 0.3816], ["O", 0.572, 0.3069, 0.7416], ["O", 0.2156, 0.4738, 0.6529], ["O", 0.6152, 0.0066, 0.4841], ["Al", 0.7086, 0.9566, 0.7926], ["Mg", 0.4175, 0.9095, 0.3361], ["Al", 0.1395, 0.6157, 0.3065], ["O", 0.22, 0.0007, 0.2491], ["Al", 0.6638, 0.2765, 0.5473], ["Al", 0.6966, 0.4784, 0.742], ["O", 0.2915, 0.1402, 0.4439], ["O", 0.4091, 0.0918, 0.3284], ["Al", 0.9234, 0.8477, 0.3465], ["O", 0.4947, 0.2139, 0.5271], ["Al", 0.5875, 0.7091, 0.3555], ["O", 0.6977, 0.4392, 0.5717], ["O", 0.1085, 0.3195, 0.3865], ["O", 0.7473, 0.3644, 0.4922], ["Al", 0.4219, 0.412, 0.3286], ["O", 0.7826, 0.8903, 0.4964], ["O", 0.9686, 0.4798, 0.3202], ["O", 0.4482, 0.668, 0.6149], ["O", 0.5373, 0.3714, 0.3476], ["O", 0.9609, 0.8163, 0.28], ["Al", 0.9574, 0.008, 0.8484], ["Al", 0.236, 0.4845, 0.4027], ["O", 0.6739, 0.6212, 0.7574], ["O", 0.5942, 0.6659, 0.4213], ["O", 0.2441, 0.5981, 0.4529], ["Al", 0.3611, 0.444, 0.6569], ["O", 0.6817, 0.1237, 0.6879], ["Al", 0.1441, 0.7141, 0.8361], ["O", 0.1083, 0.1529, 0.8528], ["O", 0.5531, 0.3917, 0.4495], ["O", 0.2686, 0.541, 0.5512], ["Al", 0.89, 0.8045, 0.6227], ["Al", 0.1944, 0.5019, 0.7842], ["Al", 0.6489, 0.9157, 0.5273], ["O", 0.8715, 0.0598, 0.4072], ["O", 0.7341, 0.5262, 0.6766], ["O", 0.9905, 0.9595, 0.5974], ["O", 0.5735, 0.7959, 0.7961], ["O", 0.2532, 0.4593, 0.8471], ["Al", 0.6239, 0.064, 0.6257], ["Al", 0.1284, 0.8358, 0.2661], ["Al", 0.6803, 0.4825, 0.5023], ["O", 0.4919, 0.5305, 0.6983], ["O", 0.0122, 0.3661, 0.4805], ["Al", 0.2171, 0.2203, 0.4797], ["O", 0.9158, 0.8932, 0.7955], ["O", 0.0431, 0.1395, 0.4698], ["O", 0.9553, 0.8714, 0.4192], ["O", 0.8624, 0.2781, 0.4067], ["O", 0.2247, 0.169, 0.5397], ["Al", 0.6092, 0.7926, 0.6321], ["O", 0.2113, 0.7197, 0.6158], ["H", 0.2303, 0.5636, 0.2333], ["H", 0.8855, 0.7359, 0.2665], ["H", 0.5627, 0.7934, 0.2076], ["H", 0.0197, 0.6161, 0.216], ["H", 0.0047, 0.949, 0.924], ["H", 0.8067, 0.3088, 0.9061], ["H", 0.2192, 0.4793, 0.8769], ["H", 0.999, 0.7768, 0.8871]]}, "definitions": "The barrier for holes is the channel's valence edge less the insulator's, and that for electrons is the insulator's conduction edge less the channel's. By our own rule, the glass's valence edge passes over one filled level for every 20 anions, which in oxides usually puts it 0.2 to 0.7 eV under the highest, and with nitrogen can put it further. Its conduction edge passes over up to as many empty levels that are spread over fewer than ten atoms.", "run_times": ["r²SCAN and HSE06 on the channel in our DFT code, 2 runs (3 to 12 atoms): 10 to 58 s each on 16 vCPUs (AMD EPYC).", "melt, quench and vibrations of the glass with PET-MAD, 6 runs (125 atoms): 3,907 to 4,171 s each on 4 vCPUs (AMD EPYC).", "r²SCAN relaxation of the glass in our DFT code, 6 runs (125 atoms): 93 to 195 s each on 16 vCPUs (AMD EPYC).", "levels of the glass in our DFT code, once with HSE06 and twice with dielectric-dependent PBE0, 6 runs (125 atoms): 194 to 330 s each on 16 vCPUs (AMD EPYC).", "melt and quench of the film with PET-MAD, 16 runs (159 atoms): 2,422 to 4,992 s each on 4 vCPUs (AMD EPYC).", "relaxation of the sheet on the film with PET-MAD and D3, 16 runs (195 atoms): 284 to 959 s each on 4 vCPUs (AMD EPYC, Intel Xeon).", "r²SCAN+rVV10 relaxation of the stack in our DFT code, 16 runs (195 atoms): 62 to 202 s each on 16 vCPUs (AMD EPYC, Intel Xeon)."]}